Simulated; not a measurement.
{"formula": "Sr2Mg5Ag4", "space_group": "Immm", "property": "electric field gradients and quadrupole couplings", "method": {"name": "r²SCAN", "program": "dft", "known_error": "In our tests on 74 crystals, 83 quadrupole couplings of various elements lay typically 10% from the measured ones, and within 25% four times in five, though small ones can be far off."}, "notes": ["The gradients are for atoms at rest. Vzz is the tensor's principal value of largest size. A coupling is the size of eQVzz/h, for the isotope's tabulated quadrupole moment Q (Stone, IAEA, INDC(NDS)-0833, 2021). A site's number counts its element's sites in the structure's order."], "caution": "Some of these results are doubtful; see the notes after them.", "structure": {"cell": {"a": 6.021, "b": 9.182, "c": 9.644}, "sites": [["Sr", "4i", 0, 0, 0.213], ["Mg", "2b", 0, 0.5, 0.5], ["Mg", "8n", 0.2486, 0.3075, 0], ["Ag", "8l", 0, 0.3385, 0.257]], "relaxed_in": "r²SCAN", "starting_structure": "a calculated one from the Alexandria database"}, "values": {"sites": {"Sr": {"Vzz_1e21_V_per_m2": 4.54, "asymmetry": 0.27, "isotope": "87Sr", "quadrupole_coupling_size_MHz": 33.5, "highest_NQR_line_MHz": 5.54}, "Mg1": {"Vzz_1e21_V_per_m2": -1.57, "asymmetry": 0.98, "isotope": "25Mg", "quadrupole_coupling_size_MHz": 7.56, "highest_NQR_line_MHz": 2.01}, "Mg2": {"Vzz_1e21_V_per_m2": 1.04, "asymmetry": 0.35, "Vzz_axis": "along b", "isotope": "25Mg", "quadrupole_coupling_size_MHz": 5.01, "highest_NQR_line_MHz": 1.47}, "Ag": {"Vzz_1e21_V_per_m2": -2.48, "asymmetry": 0.23}}}, "ground_state": {"method": "r²SCAN", "program": "dft", "energy_above_hull_meV_per_atom": 74, "magnetic_order": "none"}, "notes_on_the_results": {"notes": ["At Sr and Ag, a coarser mesh of k-points may change the gradient by up to a quarter, or by 0.04 × 10²¹ V/m² where it is small.", "Where the asymmetry is near 1, Vzz's sign and axis say little."]}, "run_times": {"this_property": ["r²SCAN single point with electric field gradients (11 atoms, 768 k-points): 15 s on 16 vCPUs (AMD EPYC).", "r²SCAN single point with electric field gradients (11 atoms, 360 k-points): 41 s on 4 vCPUs (Intel Xeon).", "Together these used 6.7 vCPU-minutes."]}}